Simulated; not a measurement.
{"formula": "La3Cu3Bi4", "space_group": "I-43d", "property": "point defect", "of": {"defect": "Er on La's site"}, "method": {"name": "HSE06 supercell at one k-point, with the atoms held where r²SCAN+rVV10 left them after a search in PBEsol, and corrected for its size, with the 4f electrons of Er held in the core, as many as Er³⁺ has", "program": "VASP 6.6.1, with our DFT code for the band gap and the permittivities, and pydefect 0.10.1 for the correction", "known_error": "This sort of defect wasn't checked systematically, but donors' levels deeper than 0.1 eV were 0.3 eV from measured ones on average, and anion vacancies' 0.5 eV; any level at which the 4f shell of Er gains or loses an electron is missing, and so is any charge that needs one."}, "notes": ["Charges from +2 to −2 were calculated, in a supercell of 60 atoms whose images lie 10.0 Å apart. There, at one mean-value k-point, away from Γ, VASP relaxed 13 defect structures with PBEsol, and then, with r²SCAN+rVV10, the best at each charge that the defect held. A relaxation stops, often at its first step in the second functional, once it is predicted to gain under 4 meV more in the first or 8 meV in the second, and that gain is counted. One that runs out of steps may have up to 50 meV left. The size correction (after Kumagai and Oba) uses a static permittivity of 28, from our DFT code's perturbation theory with r²SCAN. That functional gives this crystal a direct gap of only 0.49 eV, so the permittivity is a rough one, from a coarse k-mesh that avoids the points of high symmetry.", "An electron that might trap itself beside it wasn't sought. Only the nearest neighbours are listed, so longer bonds may be left out.", "The remaining notes are on the crystal's structure and ground state.", "The ground state's band edges weren't searched for again with spin–orbit coupling, so its gap with that may be too wide. The ground state's two gaps alone don't show whether spin–orbit coupling has inverted the bands.", "With spin–orbit coupling a gap in r²SCAN+rVV10 is usually too narrow, unless the bands are inverted, so it needn't be nearer the real one than the gap without."], "caution": "Some of these results are doubtful; see the notes after them.", "structure": {"cell": {"a": 10.024}, "sites": [["La", "12a", 0.375, 0, 0.25], ["Cu", "12b", 0.875, 0, 0.25], ["Bi", "16c", 0.0805, 0.0805, 0.0805]], "relaxed_in": "r²SCAN+rVV10", "starting_structure": "a calculated one from the Materials Project"}, "values": {"host_band_gap_eV": 0.54, "stable_charges": [0], "transition_levels": []}, "ground_state": {"method": "r²SCAN+rVV10", "program": "our DFT code", "energy_above_hull_meV_per_atom": 8, "magnetic_order": "none"}, "notes_on_the_results": {"notes": ["VASP then ran HSE06 on one of the defect's structures and on the perfect cell, with the atoms held. Those are the states that were stable in r²SCAN or might become so, and the hybrid hasn't tested any other charge. The valence-band top is the perfect cell's highest level, moved by r²SCAN's step from its k-point to the true top, and the gap of 0.5 eV is HSE06's by our DFT code. These values leave out spin–orbit coupling, which narrows the ground state's gap by 0.21 eV.", "The defect is neutral at every Fermi level, with no level found in the gap. No positive state was found to be stable in the gap. No negative state was found to be stable in the gap.", "Counting from the valence-band top, the study from r²SCAN+rVV10's energies, in the same gap, has no level in the gap.", "At a charge of 0, it has 4 Cu at 2.96 to 3.02 Å and 8 Bi at 3.40 to 3.50 Å, where La had 4 Cu at 3.07 Å and 8 Bi at 3.44 to 3.50 Å.", "The 4f electrons of Er are held in the core, so any band edge, level or trapping that they would bring is left out. Much of the conduction-band bottom lies on La, whose 4f levels r²SCAN+rVV10 misplaces, so the defect's levels are less sure than usual.", "The remaining notes are on the crystal's structure and ground state.", "In r²SCAN+rVV10, a gap as narrow as this crystal's is often half the real one, or less."]}, "run_times": {"this_property": ["Our DFT code, r²SCAN single point, 2 runs (20 atoms): 20 s (3×3×3 k-mesh) and 39 s (5×5×5 k-mesh) on 4 vCPUs (AMD EPYC).", "Our DFT code, r²SCAN single point with band energies (20 atoms, 4×4×4 k-mesh, bands at 20 k-points): 22 s on 16 vCPUs (AMD EPYC).", "Our DFT code, r²SCAN single point with band energies, 2 runs (20 atoms): 52 s (4×4×4 k-mesh, bands at 9 k-points) and 57 s (32 k-points, bands at 4 k-points) on 4 vCPUs.", "Our DFT code, HSE06 single point with band energies (20 atoms, 3×3×3 k-mesh, bands at 1 k-point): 3.3 min on 16 vCPUs (AMD EPYC).", "Our DFT code, r²SCAN DFPT permittivity and Born charges with their ground state (20 atoms, 3×3×3 k-mesh): 76 s on one H100 GPU.", "Our DFT code, r²SCAN DFPT Γ-point phonons with their ground state (20 atoms, 3×3×3 k-mesh): 2.3 min on one H100 GPU.", "pydefect, finite-size charge corrections, 11 runs: 2 to 3 s each on 4 vCPUs (AMD EPYC), summing to 26 s.", "Its runs, timed or not, include those on the perfect crystal, and the semilocal search for the defect's structures."]}}